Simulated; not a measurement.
{"formula": "CaMnO3", "space_group": "I4/mmm", "property": "magnetic ground state among collinear orders", "method": {"name": "r²SCAN+U (U = 1.7 eV on Mn)", "program": "dft", "known_error": "On oxides and halides with a U in our tests, it told rightly whether a magnet has a net moment or is an antiferromagnet in 158 of 184, missed measured ordered moments by 0.3 μB on average, and gave an order to 10 of 11 that really have none. Its competing phases and elements may have used any of our builds. Put on one zero, their energies agreed within 0.13 meV per atom in nine of ten, but about one magnetic run in fifty ended in another state."}, "notes": ["The moments are spins alone, and a site's is that within a sphere whose radius is about 0.4 of its atom's shortest bond.", "In our tests on oxides, the gap in r²SCAN with a U missed measured ones by 0.5 eV on average, and was about as often too wide as too narrow."], "caution": "Some of these results are doubtful; see the notes after them.", "structure": {"cell": {"a": 7.479, "c": 7.388}, "sites": [["Ca", "2a", 0, 0, 0], ["Ca", "2b", 0, 0, 0.5], ["Ca", "4c", 0, 0.5, 0], ["Mn", "8f", 0.25, 0.25, 0.25], ["O", "8h", 0.2154, 0.2154, 0], ["O", "16n", 0, 0.2523, 0.2885]], "relaxed_in": "r²SCAN+U (U = 1.7 eV on Mn)", "starting_structure": "a calculated one from the Open Quantum Materials Database"}, "values": {"magnetic_order": "antiferromagnetic", "kind_of_order_is_decided_in_this_method": true, "net_moment_μB_per_formula_unit": 0.0, "site_moments_μB": {"Mn": [2.51, -2.51]}, "list_of_orders": [{"order": "the ground state's order (spins opposed in all of the Mn–Mn pairs at 3.70 Å and all at 3.75 Å)", "energy_meV_per_magnetic_atom": -30}, {"order": "spins opposed in none of the Mn–Mn pairs at 3.70 Å and all at 3.75 Å", "energy_meV_per_magnetic_atom": -29}, {"order": "spins opposed in all of the Mn–Mn pairs at 3.70 Å and half at 3.75 Å", "energy_meV_per_magnetic_atom": -26}, {"order": "spins opposed in half of the Mn–Mn pairs at 3.70 Å and half at 3.75 Å", "energy_meV_per_magnetic_atom": -21}, {"order": "parallel spins", "energy_meV_per_magnetic_atom": 0}]}, "ground_state": {"method": "r²SCAN+U", "program": "dft", "energy_above_hull_meV_per_atom": 32}, "notes_on_the_results": {"notes": ["By their coarse meshes of k-points, the list's energies can be several meV off.", "Another structure of this formula, one from the Materials Project in space group Pnma, lies 19 meV per atom below the crystal.", "Spins are opposed in all of the Mn–Mn pairs at 3.69 Å and in all at 3.74 Å. The spins form alternating (111) layers, 2.2 Å apart. The pairs that O bridges at over 140° are Mn–O–Mn at 3.69 Å (158°) and 3.74 Å (163°), all opposed.", "This is the lowest state found from 13 collinear starts. The list's distances and energies, per Mn, are from rougher runs with fewer k-points, on the structure relaxed from parallel spins. With the two compared states relaxed and with the full k-points, this state lies 34 meV per Mn below parallel spins. The list leaves out further states, from −18.4 up."]}}